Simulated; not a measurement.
{"formula": "LaGaOS2", "space_group": "Pbcm", "property": "point defect", "of": {"defect": "N on O's site"}, "method": {"name": "r²SCAN supercell at one k-point, searched from several starting structures in PBEsol, corrected for its size, and set against HSE06's band edges", "program": "VASP 6.6.1, with our DFT code for the band edges and the permittivity, and pydefect 0.10.1 for the correction", "known_error": "Twenty-four acceptors' levels were 0.26 eV from measured ones on average, and mostly too deep, and localised holes were up to 0.8 eV too deep; formation energies were 0.5 eV off for Schottky and Frenkel pairs, nearly all in halides, and a like calculation of neutral oxygen vacancies was 0.8 eV off."}, "notes": ["Charges from +1 to −1 were calculated, in a supercell of 80 atoms whose images lie 11.6 Å apart. There, at one mean-value k-point, away from Γ, VASP relaxed ten defect structures with PBEsol, and then, with r²SCAN, the best at each charge that the defect held. A relaxation stops, often at its first step in the second functional, once it is predicted to gain under 4 meV more in the first or 8 meV in the second, and that gain is counted. One that runs out of steps may have up to 50 meV left. The size correction (after Kumagai and Oba) uses a static permittivity of 16 to 33 by axis.", "The remaining notes are on the crystal's structure and ground state.", "A real form can lie above another if it is made at high pressure or temperature. DFT can also misrank two forms, as r²SCAN puts rutile above anatase, and hcp Co above bcc.", "The gap in r²SCAN is typically 20 to 30% too narrow, by our tests."], "caution": "Some of these results are doubtful; see the notes after them.", "values": {"host_band_gap_eV": 3.04, "stable_charges": [0, -1], "further_charges_may_be_stable": true, "transition_levels": [{"charges": "0/-1", "above_valence_band_eV": 0.49, "below_conduction_band_eV": 2.55, "kind": "hole localised at the defect"}], "formation_energy_with_fermi_level_at_valence_band_top_eV": {"0": 1.91, "-1": 2.4}, "formation_energy_with_fermi_level_in_mid_gap_eV": 0.88, "growth_for_these_energies": {"favours_the_defect": "most", "chemical_potentials_from_elements_at_0_K_eV": {"N": -1.03, "O": -3.38}, "in_equilibrium_with": ["N₂ gas at 1000 K and 1 bar", "solid La₂O₂S from the Materials Project", "solid GaS from the Materials Project", "solid La₃GaOS₅ from the Materials Project"]}, "unpaired_electrons": {"0": 1, "-1": 0}, "capture_of_a_carrier": {"charge_before": 0, "captures": "electron", "zero_phonon_line_eV": 2.55, "relaxation_energy_eV": 0.9, "mean_phonon_energy_meV": 31, "huang_rhys_factor": 29.1, "classical_barrier_to_nonradiative_capture_eV": 0.76, "emission_peak_if_radiative_eV": 1.65, "emission_width_at_300_K_eV": 0.53}}, "structure": {"cell": {"a": 5.791, "b": 11.51, "c": 5.574}, "sites": [["La", "4d", 0.1501, 0.1075, 0.25], ["Ga", "4d", 0.4815, 0.8351, 0.25], ["O", "4c", 0.3758, 0.25, 0], ["S", "4d", 0.0999, 0.8452, 0.25], ["S", "4d", 0.3427, 0.5096, 0.25]], "relaxed_in": "r²SCAN", "starting_structure": "a calculated one from the Materials Project"}, "ground_state": {"method": "r²SCAN", "program": "our DFT code", "energy_above_hull_meV_per_atom": 13, "magnetic_order": "none"}, "notes_on_the_results": {"notes": ["Aligned by the mean electrostatic potential, HSE06's valence-band top lies 0.38 eV below r²SCAN's, and its conduction-band bottom 0.31 eV above r²SCAN's, whose gap is 2.36 eV with the supercell's settings. Unless it is said below, a deep level stays put while those edges move, so its depth changes by that edge's shift.", "At the level (0/−1) the hole is localised on a pair of S that were 3.33 Å apart. Its energy is taken from the orbital that it empties, in the distorted cell with that orbital filled, since r²SCAN would spread it out, and moves with the valence-band top from r²SCAN to HSE06. It isn't known whether the defect can turn positive, since no starting structure put a second hole into the first one's distortion.", "At a charge of −1, it has 2 Ga at 1.87 Å and 2 La at 2.40 Å, where O had 2 Ga at 1.89 Å and 2 La at 2.52 Å. At a charge of 0 the defect has the localised hole. It is shared by two S, which close from 3.33 to 2.84 Å and hold 37% and 34% of its orbital.", "At a charge of 0 the defect can capture an electron from the conduction-band bottom, which frees 2.55 eV. The atoms then move, by 3.9 amu^½ Å in mass-weighted distance, and give 0.90 eV to phonons, so the emission peaks at 1.65 eV. Of that relaxation, 0.18 eV is the correction for the cell's size, mostly for the ions' polarisation beyond it. The motion and its forces are only those within the cell. By the forces that set off that motion, the phonons' mean energy is 31 meV, and so the Huang–Rhys factor is 29. That makes the band 0.39 eV wide at half its height in the cold, and 0.53 eV at 300 K. The two states' parabolas cross 0.76 eV up, which is the classical barrier to capture without light. Any error in HSE06's gap passes into these energies. Stiff modes rule the phonons' mean energy, so the Huang–Rhys factor is a lower bound. In our tests in GaN, this method's emission peaks were 0.15 to 0.9 eV too low.", "Much of the conduction-band bottom lies on La, whose 4f levels r²SCAN misplaces, so the defect's levels are less sure than usual.", "By this method a hole also traps itself in the perfect crystal, by 0.31 eV, so no more than the rest of its depth binds it to the defect.", "With the Fermi level at the valence-band top, the formation energy is 4.19 eV at a charge of +1. By these runs that charge is never stable, and in a larger cell the defect may not keep it.", "N₂ and O₂ are taken as no richer than at 1000 K and 1 bar, and all else is at 0 K. With the Fermi level less than 0.64 eV below the conduction-band bottom its energy is below zero, so it would form until it had pushed the Fermi level back.", "Only the nearest neighbours are listed, so longer bonds may be left out. HSE06 often makes so wide a gap too narrow, by a few tenths of an eV or, in the widest, by over 2 eV, so levels may lie further from one edge or both than is given, and one just inside the true gap may be missed. The edges' error also passes into the formation energies of charged states, and of those with a shallow or localised carrier.", "The remaining notes are on the crystal's structure and ground state.", "The crystal lies 13 meV per atom above another structure of this formula, one built by analogy with a form of LaGaOSe₂, in space group Pca2_1."]}, "run_times": {"this_property": ["Our DFT code, r²SCAN single point (20 atoms, 24 k-points): 19 s on 4 vCPUs (Intel Xeon).", "Our DFT code, HSE06 single point with band energies (20 atoms, 24 k-points, bands at 3 k-points): 2.1 min on 16 vCPUs (AMD EPYC).", "Our DFT code, r²SCAN single point with band energies (20 atoms, 64 k-points, bands at 4 k-points): 35 s on 4 vCPUs (Intel Xeon).", "Our DFT code, r²SCAN DFPT Γ-point phonons, permittivity and Born charges with their ground state (20 atoms, 48 k-points, further k-points of its own for the field's response): 75 s on 16 vCPUs (AMD EPYC).", "pydefect, finite-size charge corrections, 16 runs: 2 to 4 s each on 4 vCPUs, summing to 43 s.", "Its runs, timed or not, include those on the perfect crystal, and any on an element, but not those behind its hull of competing phases."]}}